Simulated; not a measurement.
{"formula": "Ta4Mo", "space_group": "I4/mmm", "property": "plasma frequency and Fermi velocity", "method": {"name": "r²SCAN", "program": "The DFT code and BoltzTraP2 26.3.1", "known_error": "In our tests on 28 metals, its plasma frequencies missed the measured ones by 13% in the median and were mostly too high, most of all in the magnets Fe and FeSn, at 1.7 and 2.6 times the measured."}, "notes": ["BoltzTraP2 interpolated the bands from 528 irreducible k-points. The sums over the Fermi surface are at 300 K, without spin–orbit coupling. The plasma frequency is Drude's, unscreened. All electrons are taken to have one mean free path λ, which isn't calculated. Correlations that make electrons heavier are left out.", "The remaining notes are on the crystal's structure and ground state.", "Another structure of this formula, one from Alexandria in space group I4/m, lies 19 meV per atom below the crystal."], "values": {"plasma_frequency_eV": 7.52, "rms_fermi_velocity_1e5_m_per_s": 5.93, "resistivity_times_mean_free_path_1e-16_ohm_m2": 5.55, "lowest_plasma_frequency_eV": 6.51, "highest_plasma_frequency_eV": 7.98, "resistivity_times_mean_free_path_along_best_axis_1e-16_ohm_m2": 4.9, "resistivity_times_mean_free_path_along_worst_axis_1e-16_ohm_m2": 7.56}, "structure": {"cell": {"a": 3.256, "c": 16.481}, "sites": [["Ta", "4e", 0, 0, 0.1993], ["Ta", "4e", 0, 0, 0.4047], ["Mo", "2a", 0, 0, 0]], "relaxed_in": "r²SCAN", "starting_structure": "a calculated one from the Alexandria database"}, "ground_state": {"method": "r²SCAN", "program": "dft", "energy_above_hull_meV_per_atom": 20, "magnetic_order": "none"}, "notes_on_the_results": {"notes": ["The plasma frequency is 7.98 eV in the ab plane and 6.51 along c, with a root mean square of 7.52. On their own k-mesh, these sums have 1.08 states per eV and atom at the Fermi level.", "The resistivity times λ is 4.90 × 10⁻¹⁶ Ω m² in the ab plane and 7.56 along c, with a harmonic mean of 5.55."]}, "run_times": {"this_property": ["r²SCAN single point with band energies, 4 runs (5 atoms, 576 k-points): from 12 s (bands at 87 k-points) to 15 s (bands at 320 k-points) on 4 vCPUs (AMD EPYC), summing to 53 s.", "r²SCAN single point with band energies (5 atoms, 576 k-points, bands at 528 k-points): 9 s on 16 vCPUs (AMD EPYC).", "BoltzTraP2, band interpolation and Boltzmann transport, 3 runs (5 atoms, 8 bands): from 12 s (87 irreducible k-points) to 14 s (528 irreducible k-points) on 4 vCPUs (AMD EPYC), summing to 38 s.", "Together these used 8.5 vCPU-minutes."]}}